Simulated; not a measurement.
{"formula": "NaAl(SeO4)2", "space_group": "C2/m", "property": "band gap under pressure", "method": {"name": "r²SCAN, from cells of slightly less and more volume with the shape and atoms relaxed, at 0 K", "program": "dft", "known_error": "In our tests of r²SCAN on nine mostly stiff crystals without moments, the gap's dE/d ln V was on average 1.0 eV from the measured one and its dE/dP 7 meV per GPa, though a soft crystal's error per GPa can be many times that."}, "notes": ["The remaining notes are on the crystal's structure and ground state.", "The gap in r²SCAN is typically 20 to 30% too narrow, by our tests."], "caution": "Some of these results are doubtful; see the notes after them.", "structure": {"cell": {"a": 8.071, "b": 5.309, "c": 7.074, "beta": 92.5}, "sites": [["Na", "2a", 0, 0, 0], ["Al", "2c", 0, 0, 0.5], ["Se", "4i", 0.3639, 0, 0.7181], ["O", "4i", 0.2288, 0, 0.5375], ["O", "4i", 0.2912, 0, 0.9256], ["O", "8j", 0.0164, 0.2477, 0.3039]], "relaxed_in": "r²SCAN", "starting_structure": "a calculated one, made by putting other elements into a structure from the Materials Project or the Crystallography Open Database and relaxing it with the learned potential PET-OMat"}, "values": {"gap_slope_with_pressure_meV_per_GPa": 23.9, "gap_slope_with_log_volume_eV": -0.84, "least_direct_gap_slope_with_log_volume_eV": -1.05, "hydrostatic_bulk_modulus_GPa": 35.1}, "ground_state": {"method": "r²SCAN", "program": "dft", "energy_above_hull_meV_per_atom": 0, "band_gap_eV": 4.02, "magnetic_order": "none"}, "notes_on_the_results": {"notes": ["With 2% less and more volume (steps of 0.02 in ln V), and the shape and atoms relaxed, the pressure changes by +0.77 and −0.63 GPa, which is a bulk modulus of 35.1 GPa. Each 1% of volume changes a by 0.30%, b by 0.03% and c by 0.65%, and the angles too.", "The r²SCAN gap changes by +18 meV when squeezed and by −15 meV when stretched, so dE/d ln V is −0.84 eV and dE/dP is 23.9 meV per GPa.", "The least direct gap changes by +22 meV when squeezed and by −20 meV when stretched, so its dE/d ln V is −1.05 eV and its dE/dP is 30.0 meV per GPa.", "A slope of under 1 eV in the volume is within the method's error, so even its sign is unsure."]}, "run_times": {"this_property": ["r²SCAN relaxation in a fixed cell, 9 runs (12 atoms, 288 k-points): from 8 s (1 step) to 29 s (5 steps) on 16 vCPUs, summing to 2.2 min.", "r²SCAN single point with band energies, 3 runs (12 atoms): from 12 s (64 k-points, bands at 43 k-points) to 19 s (60 k-points, bands at 43 k-points) on 4 vCPUs (Intel Xeon), summing to 46 s.", "Together these used 39 vCPU-minutes."]}}